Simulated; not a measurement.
{"formula": "CuBSe2", "space_group": "Pna2_1", "property": "phonon spectrum", "method": {"name": "harmonic phonons by finite displacements in r²SCAN", "program": "The DFT code for the forces and phonopy 4.13 for the interpolation, with our own scripts for the force constants and sums", "known_error": "In our tests of r²SCAN on insulators without moments, the highest optical frequency at Γ, without any longitudinal shift, was typically 1.3% from the measured one (91 crystals) and the entropy at 298 K 1.2% (62), with nine in ten within about 6 and 4%, but one soft polar mode was 30% too low."}, "notes": ["The force constants are from frozen waves at 8 distinct wavevectors, on a superlattice that is at least 11 Å across.", "The LO–TO splitting is from Born charges and ε∞ found by perturbation theory with r²SCAN.", "The optical frequencies at Γ are without the shift of the longitudinal modes.", "The sums over the modes are given whether or not the crystal survives to each temperature, and leave out anharmonicity and thermal expansion.", "An instability between the calculated wavevectors could be missed, as could a weak one to a uniform strain.", "The Debye temperature is that of a Debye spectrum with the same mean frequency, and can lie far from the usual one, which rests on the sound waves.", "The dispersion's lines are in the reciprocal axes of the conventional cell, and run from Γ up to the wave that doubles the primitive cell. A point with * is interpolated, which is least sure for the lowest branches, and can make a real mode imaginary. At ζ = 0 the longitudinal modes have their shift for that direction.", "Wavevectors q are in the reciprocal axes of the conventional cell.", "The remaining notes are on the crystal's structure and ground state.", "r²SCAN puts Cu's and Ag's filled d levels too high, so such a compound's gap is typically 0.6 to 1.1 eV too narrow, and can close."], "values": {"has_imaginary_modes": false, "highest_frequency_cm-1": 632, "optical_frequencies_at_gamma_cm-1": [73, 73, 78, 84, 90, 101, 104, 108, 119, 143, 144, 154, 160, 166, 172, 173, 191, 194, 197, 204, 206, 213, 218, 223, 228, 229, 230, 233, 237, 239, 241, 246, 252, 470, 495, 512, 514, 534, 537, 547, 551, 551, 592, 608, 616], "highest_longitudinal_frequency_at_gamma_cm-1": 629, "frequencies_at_zone_boundary_cm-1": {"q = (0, 1/2, 0)": [60, 60, 63, 63, 84, 84, 97, 97, 112, 112, 116, 116, 137, 137, 144, 144, 165, 165, 174, 174, 204, 204, 206, 206, 218, 218, 221, 221, 228, 228, 235, 235, 241, 241, 250, 250, 490, 490, 497, 497, 534, 534, 544, 544, 567, 567, 624, 624], "q = (1/2, 0, 0)": [62, 62, 71, 71, 80, 80, 85, 85, 100, 100, 111, 111, 149, 149, 156, 156, 162, 162, 183, 183, 196, 196, 202, 202, 207, 207, 219, 219, 226, 226, 232, 232, 243, 243, 253, 253, 486, 486, 515, 515, 534, 534, 539, 539, 589, 589, 628, 628], "q = (0, 0, 1/2)": [64, 64, 64, 64, 80, 80, 88, 88, 106, 106, 106, 106, 145, 145, 145, 145, 165, 165, 192, 192, 198, 198, 209, 209, 209, 209, 219, 219, 225, 225, 229, 229, 242, 242, 252, 252, 483, 483, 505, 505, 541, 541, 561, 561, 602, 602, 610, 610], "q = (0, 1/2, 1/2)": [71, 71, 82, 82, 87, 87, 92, 92, 110, 110, 116, 116, 141, 141, 153, 153, 166, 166, 174, 174, 190, 190, 204, 204, 217, 217, 221, 221, 227, 227, 233, 233, 237, 237, 252, 252, 481, 481, 505, 505, 532, 532, 551, 551, 595, 595, 618, 618], "q = (1/2, 1/2, 0)": [76, 76, 77, 77, 86, 86, 88, 88, 107, 107, 115, 115, 152, 152, 164, 164, 165, 165, 172, 172, 182, 182, 202, 202, 205, 205, 219, 219, 234, 234, 234, 234, 244, 244, 246, 246, 481, 481, 520, 520, 529, 529, 530, 530, 586, 586, 627, 627], "q = (1/2, 0, 1/2)": [76, 76, 76, 76, 90, 90, 90, 90, 107, 107, 107, 107, 146, 146, 146, 146, 178, 178, 178, 178, 194, 194, 194, 194, 212, 212, 212, 212, 225, 225, 225, 225, 250, 250, 250, 250, 487, 487, 487, 487, 550, 550, 550, 550, 620, 620, 620, 620], "q = (1/2, 1/2, 1/2)": [80, 80, 82, 82, 91, 91, 101, 101, 109, 109, 114, 114, 146, 146, 147, 147, 180, 180, 182, 182, 186, 186, 190, 190, 212, 212, 213, 213, 226, 226, 227, 227, 245, 245, 249, 249, 484, 484, 490, 490, 537, 537, 551, 551, 608, 608, 626, 626]}, "dispersion_cm-1": {"(ζ, 0, 0)": {"ζ = 0": [0, 0, 0, 73, 73, 78, 84, 90, 101, 104, 108, 119, 143, 144, 154, 160, 166, 172, 173, 191, 194, 197, 204, 206, 213, 218, 223, 228, 229, 230, 233, 237, 239, 241, 246, 252, 470, 512, 512, 514, 534, 537, 550, 551, 551, 592, 608, 616], "ζ = 1/4*": [38, 38, 67, 73, 73, 84, 85, 88, 98, 105, 107, 113, 136, 142, 157, 159, 164, 171, 176, 194, 196, 198, 204, 205, 209, 211, 215, 223, 226, 228, 233, 238, 241, 241, 249, 253, 471, 512, 514, 514, 525, 535, 542, 547, 572, 593, 618, 623], "ζ = 1/2": [62, 62, 71, 71, 80, 80, 85, 85, 100, 100, 111, 111, 149, 149, 156, 156, 162, 162, 183, 183, 196, 196, 202, 202, 207, 207, 219, 219, 226, 226, 232, 232, 243, 243, 253, 253, 486, 486, 515, 515, 534, 534, 539, 539, 589, 589, 628, 628]}, "(0, ζ, 0)": {"ζ = 0": [0, 0, 0, 73, 73, 78, 84, 91, 101, 104, 108, 119, 143, 144, 154, 161, 166, 172, 173, 191, 194, 197, 204, 206, 213, 218, 223, 228, 229, 230, 233, 237, 239, 241, 246, 252, 473, 495, 512, 514, 536, 537, 547, 551, 551, 592, 608, 629], "ζ = 1/4*": [33, 33, 59, 76, 78, 83, 86, 93, 95, 107, 115, 119, 143, 144, 147, 155, 163, 166, 180, 182, 193, 204, 204, 206, 217, 218, 221, 222, 230, 232, 234, 234, 240, 241, 247, 252, 477, 495, 506, 507, 534, 539, 539, 550, 557, 581, 615, 628], "ζ = 1/2": [60, 60, 63, 63, 84, 84, 97, 97, 112, 112, 116, 116, 137, 137, 144, 144, 165, 165, 174, 174, 204, 204, 206, 206, 218, 218, 221, 221, 228, 228, 235, 235, 241, 241, 250, 250, 490, 490, 497, 497, 534, 534, 544, 544, 567, 567, 624, 624]}, "(0, 0, ζ)": {"ζ = 0": [0, 0, 0, 73, 73, 78, 84, 90, 101, 104, 108, 119, 143, 144, 154, 160, 167, 172, 173, 191, 194, 197, 204, 206, 213, 218, 223, 228, 229, 230, 233, 238, 239, 241, 246, 252, 470, 495, 512, 519, 534, 547, 551, 551, 553, 592, 608, 616], "ζ = 1/4*": [37, 38, 72, 72, 77, 78, 88, 90, 95, 99, 106, 113, 138, 145, 147, 155, 158, 180, 181, 198, 199, 200, 202, 208, 208, 210, 219, 226, 226, 227, 230, 236, 237, 245, 248, 253, 474, 497, 499, 514, 541, 544, 545, 563, 577, 596, 609, 616], "ζ = 1/2": [64, 64, 64, 64, 80, 80, 88, 88, 106, 106, 106, 106, 145, 145, 145, 145, 165, 165, 192, 192, 198, 198, 209, 209, 209, 209, 219, 219, 225, 225, 229, 229, 242, 242, 252, 252, 483, 483, 505, 505, 541, 541, 561, 561, 602, 602, 610, 610]}}, "density_of_states": {"bin_width_cm-1": 40, "percent_of_modes": [0, 7, 17, 9, 12, 22, 7, 0, 0, 0, 0, 1, 7, 8, 3, 5]}, "mean_frequency_cm-1": 260, "mean_frequency_by_element_cm-1": {"Cu": 138, "B": 524, "Se": 189}, "debye_temperature_of_the_mean_frequency_K": 499, "widest_gap_cm-1": 216, "branch_groups": [{"branches": 12, "range_cm-1": [0, 123], "kinetic_energy_percent": {"Cu": 55, "Se": 43}}, {"branches": 24, "range_cm-1": [132, 254], "kinetic_energy_percent": {"Se": 75, "Cu": 22}}, {"branches": 12, "range_cm-1": [470, 632], "kinetic_energy_percent": {"B": 94}}], "zero_point_energy_meV_per_atom": 48.3, "vibrational_free_energy_meV_per_atom": {"50 K": 48, "100 K": 45, "200 K": 31, "298 K": 7, "600 K": -105, "1000 K": -310}, "vibrational_entropy_J_per_K_mol_atoms": {"50 K": 2.4, "100 K": 8.4, "200 K": 19.0, "298 K": 27.0, "600 K": 42.9, "1000 K": 55.3}, "isochoric_heat_capacity_J_per_K_mol_atoms": {"50 K": 5.2, "100 K": 12.1, "200 K": 18.5, "298 K": 21.2, "600 K": 23.8, "1000 K": 24.5}, "isochoric_specific_heat_at_298_K_J_per_g_K": 0.366, "mean_on_site_force_constant_N_per_m": {"Cu": 84, "B": 182, "Se": 200}, "rms_displacement_along_one_axis_at_298_K_Å": {"Cu": 0.102, "B": 0.081, "Se": 0.074}, "rms_displacement_along_one_axis_at_0_K_Å": {"Cu": 0.048, "B": 0.059, "Se": 0.037}, "rms_displacement_by_axis_at_298_K_Å": {"Cu": {"a": 0.105, "b": 0.105, "c": 0.095}, "B": {"a": 0.082, "b": 0.081, "c": 0.081}, "Se": {"a": 0.076, "b": 0.073, "c": 0.071}}}, "structure": {"cell": {"a": 6.137, "b": 7.381, "c": 5.986}, "sites": [["Cu", "4a", 0.0876, 0.1257, 0], ["B", "4a", 0.0647, 0.6266, 0.0084], ["Se", "4a", 0.0577, 0.6044, 0.6558], ["Se", "4a", 0.1072, 0.144, 0.607]], "relaxed_in": "r²SCAN", "starting_structure": "a calculated one from the Alexandria database"}, "ground_state": {"method": "r²SCAN", "program": "dft", "energy_above_hull_meV_per_atom": 44, "magnetic_order": "none"}, "notes_on_the_results": {"notes": ["The zone's boundary is listed only where a wave doubles the cell. The softest mode there has 54% of its kinetic energy on Se and 43% on Cu. Cu moves furthest."]}, "run_times": {"this_property": ["r²SCAN single point (16 atoms, 128 k-points): 35 s on 4 vCPUs (AMD EPYC).", "r²SCAN single point, 108 runs: from 16 s (16 atoms, 128 k-points) to 60 s (32 atoms, 64 k-points) on 16 vCPUs (AMD EPYC), summing to 64 min.", "r²SCAN DFPT permittivity and Born charges with their ground state (16 atoms, 72 k-points, further k-points of its own for the field's response): 61 s on 16 vCPUs (AMD EPYC).", "phonopy, phonon spectrum and thermal properties from given force constants (16 atoms): 3 s on 4 vCPUs (AMD EPYC).", "phonopy, phonon density of states from given force constants (16 atoms): 2 s on 4 vCPUs (AMD EPYC).", "phonopy, phonon dispersion from given force constants (16 atoms): 2 s on 4 vCPUs (AMD EPYC).", "Together these used 17 vCPU-hours."]}}